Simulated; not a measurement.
{"film": "WSi2", "face": "tetragonal WSi₂(112)", "precursor": "W(CO)6", "co_reactants": ["SiH3CH3"], "about": "A calculated cycle of thermal atomic layer deposition (ALD), in growth on one face of the film itself, so it says nothing of nucleation on another material. Its values are calculated, and use a measurement only where they say so. The precursor and the process may never have been tried, and volatility wasn't calculated. * marks an adsorbed species, (g) a gas and (s) a solid. Formulas show which atoms are joined, and no multiple bonds.", "caveat": "In rev-vdW-DF2's tests of this slab with Cl, CO and an adatom, a finer k-mesh than the energies' moved an energy of adsorption by up to 0.005 eV (0.3%), a wider cell (where the site was the same) by 0.04 eV (2.4%), and more held layers by 0.09 eV (5.5%), where the percentages are of those energies' mean size. Its outer atoms shift off their symmetric places, in patterns that lie within 0.02 eV a cell of one another. The film is taken to be this form of the crystal, though it may grow in another, or be amorphous.", "series": ["Thermal ALD on tetragonal WSi₂(112) with SiH3CH3, in which the metal's precursor changes", "Thermal ALD on tetragonal WSi₂(112) from W(CO)6, in which the co-reactant changes", "Thermal ALD from W(CO)6 and SiH3CH3, in which the film or its face changes"], "method": {"slab": "The slab was cut from the crystal at rev-vdW-DF2's lattice (a = 3.226, c = 7.858 Å), and is 8.4 Å thick, with its lowest 57% of atoms held and Si outermost. In rev-vdW-DF2 it had the lowest surface energy of 19 endings of 9 low-index faces that aren't polar, each in its smallest cell, at chemical potentials midway between those of the film's equilibria with its two neighbouring solids.", "dft": "Plane-wave PAW DFT in our DFT code. Each adsorbed fragment and each step was calculated alone on a slab about 11 to 14 Å wide. Learned potentials proposed poses and paths, and rev-vdW-DF2 gave the structures and the adsorbates' harmonic vibrations. r²SCAN+rVV10, optB88-vdW and RPBE are single points on those. optB88-vdW is close kin to rev-vdW-DF2, so their agreement shows little. RPBE has no dispersion, and can leave a molecule unbound on those structures, which acts as a false barrier to its landing, so its kinetics means little for bulky precursors.", "network": "The steps were listed by rule: the loss of each ligand, the scissions of small fragments, chosen transfers of H and of ligands, and the ways to volatile products. A step outside that list may be faster. A metal complex or silane that any of our cycles doses is taken only in the pose in which it lands, even where a step makes it on the face. Some have a form that is lower by 0.2 to about 2 eV, so such a step can be far too slow. No step here joins C* to C2*, which can matter. ", "rates": "Harmonic transition-state theory, on the adsorbates' own modes less a saddle's lowest, with those under 50 cm⁻¹ raised to that, and ideal gases with their full entropy. There's no tunnelling, and equivalent paths count once. Diffusion and a molecule's landing in its adsorbed state are assumed to have no barrier. An atom joins or leaves a solid, with no barrier, as a bare adatom. On a flat face a lone one usually lies well above the solid, so the last ligand may leave more easily at a real step or island. A metal atom can also do so with one of the face's O, as at a kink, and in a further run with one halogen. Either can give etching, which may or may not be real. Where DFT's layers of a compound film's own elements, or of Al or Zn, gather into islands, atoms also pass straight between those and the solids, which can speed etching as well as growth, though a step's values are a lone adatom's. Other atoms first have to leave theirs.", "simulation": "Our own mean-field rate equations, with 15 sites a nm² and nothing fitted to measurements, ran from the clean face for up to 100 cycles. Residues can go on building up for thousands, so even a growth that isn't marked as still changing may later fall, or stop. By-products never return, one with a metal, Si or B but no C or H leaves no faster than its vapour pressure in that functional allows (where it isn't also a reactant, and the calculated solids and 100 Pa of O2 can make it up; RPBE's is often many powers of ten above the others', and can give false etching), and the face keeps its structure. In a cycle, residues stay on top and block the face, and a solid that their chemical potentials favour is only noted. The precursor was also run by itself, on the steps that all its cycles on this face share, and once more with its metal's carbides, nitrides, oxides and phosphides free to grow and one atomic layer of the film within reach. Any carbon of its own can also become graphite, with no barrier, in a third such run, and in no other. In those three its own O, and its N except on a nitride, are crowded as its other fragments are. No other solid has a surface of its own, so the model can miss the growth of an oxide that ends a real window. The cycles ended sooner only where they repeated exactly, or were very slow to integrate. Any others are marked as still changing if their deposit varied by over 5% plus 0.005 atoms a nm² in the last 30, unless they swing. A swing's mean can depend on the time steps. The metal and each calculated compound of the film's two elements can grow, with no barrier to nucleation or to mixing, though a bare metal atom reaches a compound only through its pure solid, and one atomic layer of the earlier film can react in each cycle, or in the whole of a reactant's run by itself. Many windows rest on that depth. Si or B that nothing takes up stays adsorbed, so its dose limits itself by assumption. Bare foreign adatoms that are under 1e-20 a site name no solid, unless the face also holds islands of them, or bare carbon chains.", "crowding": "A fragment's binding weakens as in DFT's layers of it, or of one with the same two or more atoms other than H, and steeply beyond the densest, which a small cell can make too sharp for a large ligand. Any other, and NH3, is raised by the layer's spreading pressure times its van der Waals footprint, and if it's volatile by at most its binding. Any attraction in DFT's layers is left out, unless single atoms gather into islands. A gas with a calculated vapour pressure counts as volatile above 1e-4 Pa, a sharp switch that can itself start or stop the growth. Only this cycle's own layers lend their curves, so another cycle on this face may crowd the same fragment differently. A molecule that may lie on top of the layer takes almost no room, so one that evaporates slowly can pile up past a layer. A metal complex's saddle is raised as its reactants are, and any other by the mean of its two sides. There are no hydrogen bonds between unlike species, so NH3 and H2O are hindered too much. In 5678 of our rev-vdW-DF2 calculations of a fragment or a saddle in a layer of another, made after this rule was chosen, the mean rise was 0.52 eV, and 0.80 eV by this rule, whose mean error was 0.50 eV (77% of the rises' mean size). 40% of those layers were of O, CO, Cl or F, and 75% on pure metals. A full layer can jam, since a step's products need their whole size in it, which can give a false lack of growth. Growth can be very sensitive to those sizes: making one residue 7% smaller cut one cycle's a hundredfold, and giving fragments that differ only in H their own sizes, in place of one, moved some onsets by over 200 K, in several functionals alike. The model also assumes that H crowds only H, that bare metal atoms crowd only each other, that a co-reactant's own O, N, halogen, Si, B, Al or Zn species crowd only each other (but for O beside a halide or oxide precursor), and that all the rest crowd each other. In DFT's layers those groups do crowd each other. The assumption stands in for a real layer's defects and for reactions on top of it, so the groups' amounts can add up to more than a real face holds. One further run has a single group."}, "checks_against_measurements": ["This model missed our pass mark against published processes (70% of each outcome right, and temperatures within 50 K, better than guessing their median and 75% in order). So did an earlier version, whose cases guided its changes. It ran at its own doses, on flat faces, and is fitted to no case, but wasn't built blind to any. Growth counted, self-limited or not, at any temperature that the paper tried, unless one foreign solid stayed favoured. The figures are rev-vdW-DF2's. Its new cases are too few for a pass. Of 6 processes that grew the metal, it grew it in 3, but all of those are just old cases with one more dose. In 6 that grew an oxide or a nitride, it grew no metal, but nothing else either. For 7 precursors, its temperatures of decomposition were a mean 219 K from the published ones (42% of the absolute temperature; +162 K with its sign), or 120 K (23%; +40 K) if their carbon can become graphite, against 85 K for guessing their median. Many of the published ones are only upper bounds, and one is disputed. On the old cases, which are no test of the changes, it grew the metal in 19 of the 24 that did (RPBE in 4, and rev-vdW-DF2 in 2 if every adsorbate crowds every other), and wrongly in 3 of the 11 that didn't. It was off by 78 K (16%; +58 K) in 18 lowest reported temperatures of growth, against 47 K for guessing, and by 267 K (50%; +255 K) in 8 of decomposition, or 126 K (24%; +37 K) with graphite, against 86 K. Temperatures outside 50 to 650 °C count as those ends, and without graphite 9 of the 15 precursors didn't decompose below 650 °C. Most of the processes that grew the metal burn the ligands of Ru, Rh or Ir, and none confirms the model's growth from a chloride, or of a silicide or an aluminide.", "Against the tabulated enthalpies of 26 whole reactions of 12 precursors (halides, carbonyls and RuO₄), for each molecule of precursor, the mean absolute error was 1.57 eV (47% of the mean size) in rev-vdW-DF2, 1.59 (47%) in r²SCAN+rVV10, 1.94 (57%) in optB88-vdW and 1.76 (52%) in RPBE. Every one was too far uphill in every method, so the methods' spread doesn't show this error. VASP repeated three of them in all but RPBE, and was a further 0.05 to 0.36 eV uphill (2% to 13% of the error). In rev-vdW-DF2, 93 differences between them of over 0.3 eV (5.1 on average) were 15% off, and 95% had the right sign. So rev-vdW-DF2 missed our pass mark (0.5 eV and 15%). For 3 that burn two precursors' ligands, the mean absolute error was 5.53 eV (8.9% of the mean size) in rev-vdW-DF2, 4.46 (7.1%) in r²SCAN+rVV10, 5.67 (9.1%) in optB88-vdW and 4.88 (7.8%) in RPBE. So rev-vdW-DF2 missed our pass mark (the same).", "Against 15 barriers of small molecules on Ru, Rh, Ir and NiAl, derived from measurements (three are those of functionals that match molecular beams, one of them RPBE), the mean absolute error was 0.41 eV (46% of the mean size) in rev-vdW-DF2, 0.50 (55%) in r²SCAN+rVV10, 0.35 (39%) in optB88-vdW and 0.16 (18%) in RPBE. On average rev-vdW-DF2 put the 7 from the gas 0.56 eV (77%) too low, the 5 splittings on the surface 0.29 eV (31%) too low and the 3 recombinations 0.28 eV (22%) too high. In rev-vdW-DF2, 29 differences between them of over 0.2 eV (0.87 on average) were 58% off, and 86% had the right sign. So rev-vdW-DF2 missed our pass mark (0.2 eV and 25%, with differences under 50% off and 85% right in sign). RPBE met it. Trends between faces are barely tested. No measured case had a halogen, a precursor or a large ligand, or was on Mo or a silicide.", "Against 9 binding energies of H, O and small molecules on Ru, Rh and Ir, derived from measurements, the mean absolute error was 0.33 eV (29% of the mean size) in rev-vdW-DF2, 0.49 (43%) in r²SCAN+rVV10, 0.33 (29%) in optB88-vdW and 0.29 (25%) in RPBE. In rev-vdW-DF2, all of them were too strong. RPBE's error is mostly that of NH₃ and two alkanes, which it binds too weakly or not at all. So rev-vdW-DF2 missed our pass mark (0.2 eV and 25%, with differences under 50% off and 85% right in sign). Trends between faces are barely tested. No measured case had a halogen, a precursor or a large ligand, or was on Mo or a compound."], "this_network": {"fragments": 47, "steps": {"with a saddle": 67, "with no saddle on their lowest proposed path": 2, "dropped, since a fragment of theirs falls apart by itself": 1}, "layers": 14}, "how_steps_are_given": "All are for the bare face, and count from reactants that lie apart, so crowding changes them. A rate is the constant times each reactant's coverage, and a landing's is for one site at its dose's pressure. The lists of fastest steps rank only scissions, chosen transfers and desorption, and not additions or most other reverse steps, which may be faster.", "cycle": {"simulation": "rev-vdW-DF2's at 400 °C", "outcome": "no growth of WSi2, with solid SiC favoured", "route": "A closed route for one unit of film, which doesn't run at any useful rate. It's pieced together from the commonest steps in any of that simulation's cycles, with a preference for taking up a co-reactant and for ordinary by-products.", "net": {"reaction": "W(CO)6(g) + 2 SiH3CH3(g) → WSi2(s) + C2H4(g) + 6 CO(g) + 4 H2(g)", "electronic energy, and free energy at 200, 300 and 400 °C with each gas at 1 bar, in eV": {"rev-vdW-DF2": [5.48, -0.04, -1.05, -2.06], "r²SCAN+rVV10": [5.84, 0.32, -0.69, -1.71], "optB88-vdW": [5.86, 0.35, -0.66, -1.68], "RPBE": [5.26, -0.25, -1.26, -2.28]}, "by_other_methods": {"about": "Enthalpy at 298 K, partly from measurement. The gases and the solid's free atoms are in each method, in Gaussians, with rev-vdW-DF2's vibrations. It has no spin–orbit coupling, whose lowering of a heavy atom would put deposition further downhill. No rate or simulation uses it. Against the tabulated enthalpies of 12 reductions of gaseous halides and oxides by H₂, the mean absolute error was 0.46 eV (20% of the mean size) in ωB97M-V, 0.55 (23%) in ωB97M(2) and 0.35 (15%) in CCSD(T). So ωB97M-V missed our pass mark (0.5 eV and 15%). On the 26 reactions by which the slabs' methods were checked, the mean absolute error was 0.72 eV (21% of the mean size) in ωB97M-V, 0.85 (25%) in ωB97M(2) and 0.32 (9.4%) in CCSD(T). On the 3 that burn ligands, the mean absolute error was 1.68 eV (2.7% of the mean size) in ωB97M-V, 1.68 (2.7%) in ωB97M(2) and 0.32 (2.1%) in CCSD(T) (on the 1 that gave a value). No scored case had Rh or Ir.", "enthalpy_at_25_°C_eV": {"CCSD(T)": 2.92, "ωB97M-V": 2.81, "ωB97M(2)": 3.89}}}, "doses": [{"dose": "W(CO)6", "sum": "W(CO)6(g) + 2 Si* → WSi2(s) + 6 CO(g)", "steps": [{"step": "W(CO)6(g) → W(CO)6*", "rev-vdW-DF2": [-0.75, 0.0, 3.6, 3.6, 3.6], "r²SCAN+rVV10": [-0.94, 0.0, 3.6, 3.6, 3.6], "optB88-vdW": [-0.85, 0.0, 3.6, 3.6, 3.6], "RPBE": [0.83, 0.83, -11.0, -9.3, -8.1]}, {"step": "W(CO)6* → W(CO)5* + CO*", "rev-vdW-DF2": [-0.4, 0.28, 8.9, 9.4, 9.8], "r²SCAN+rVV10": [-0.49, 0.18, 10.0, 10.3, 10.5], "optB88-vdW": [0.37, 8.0, 8.6, 9.1], "RPBE": [-0.07, 0.5, 6.6, 7.5, 8.2], "bonds_at_the_saddle": "W–C 2.74 Å", "log10_prefactor": 11.9}, {"step": "W(CO)5* → W(CO)4* + CO*", "rev-vdW-DF2": [-0.48, 6.4, 7.7, 8.6], "r²SCAN+rVV10": [-0.35, 0.78, 5.0, 6.5, 7.5], "optB88-vdW": [-0.27, 0.68, 6.1, 7.4, 8.3], "RPBE": [-0.35, 0.35, 9.6, 10.3, 10.8], "bonds_at_the_saddle": "W–C 2.99 Å", "log10_prefactor": 13.4}, {"step": "W(CO)4* → W(CO)3* + CO*", "note": "Its lowest proposed path had no saddle. Any further barrier is the height of a pose on that path over the lowest one.", "rev-vdW-DF2": [-0.21, 10.1, 10.6, 11.1], "r²SCAN+rVV10": [-0.13, 10.0, 10.6, 11.0], "optB88-vdW": [-0.24, 0.24, 10.5, 11.0, 11.4], "RPBE": [-0.45, 0.05, 12.5, 12.7, 12.8], "log10_prefactor": 13.2}, {"step": "W(CO)3* → W(CO)2* + CO*", "rev-vdW-DF2": [0.47, 0.75, 4.9, 6.2, 7.2], "r²SCAN+rVV10": [0.54, 0.83, 4.1, 5.6, 6.6], "optB88-vdW": [0.45, 0.78, 4.5, 5.9, 6.9], "RPBE": [0.47, 0.87, 3.6, 5.2, 6.3], "bonds_at_the_saddle": "W–C 2.30 Å", "log10_prefactor": 12.8}, {"step": "W(CO)2* → W(CO)* + CO*", "rev-vdW-DF2": [1.36, 1.37, -2.3, 0.2, 2.0], "r²SCAN+rVV10": [1.5, 1.5, -3.2, -0.5, 1.4], "optB88-vdW": [1.35, 1.39, -2.5, 0.0, 1.8], "RPBE": [1.43, 1.55, -4.2, -1.4, 0.6], "bonds_at_the_saddle": "W–C 2.56 Å", "log10_prefactor": 12.2}, {"step": "W(CO)* → W* + CO*", "rev-vdW-DF2": [1.33, 1.33, -1.6, 1.0, 2.6], "r²SCAN+rVV10": [1.52, 1.52, -3.6, -0.7, 1.3], "optB88-vdW": [1.31, 1.31, -1.4, 1.0, 2.7], "RPBE": [1.48, 1.48, -3.7, -1.0, 0.9], "bonds_at_the_saddle": "W–C 2.76 Å", "log10_prefactor": 12.6}, {"step": "CO* → CO(g)", "times": "6", "rev-vdW-DF2": [0.85, 0.85, 7.6, 9.1, 10.0], "r²SCAN+rVV10": [0.83, 0.83, 7.9, 9.3, 10.2], "optB88-vdW": [0.82, 0.82, 7.9, 9.3, 10.2], "RPBE": [0.4, 0.4, 12.5, 13.1, 13.1], "log10_prefactor": 16.5}, {"step": "W* → W(s)", "reaction_energy_eV": {"rev-vdW-DF2": -1.45, "r²SCAN+rVV10": -1.53, "optB88-vdW": -1.44, "RPBE": -1.31}}, {"step": "1/2 W(s) + Si* → 1/2 WSi2(s)", "times": "2", "reaction_energy_eV": {"rev-vdW-DF2": -0.52, "r²SCAN+rVV10": -0.62, "optB88-vdW": -0.48, "RPBE": -0.51}}]}, {"dose": "SiH3CH3", "sum": "2 SiH3CH3(g) → C2H4(g) + 4 H2(g) + 2 Si*", "steps": [{"step": "SiH3CH3(g) → SiH3CH3*", "times": "2", "rev-vdW-DF2": [-0.31, 0.0, 5.1, 5.0, 5.0], "r²SCAN+rVV10": [-0.32, 0.0, 5.1, 5.0, 5.0], "optB88-vdW": [-0.38, 0.0, 5.1, 5.0, 5.0], "RPBE": [0.15, 0.15, 1.4, 1.9, 2.3]}, {"step": "SiH3CH3* → SiH2CH3* + H*", "times": "2", "rev-vdW-DF2": [-1.17, 0.33, 8.8, 9.3, 9.6], "r²SCAN+rVV10": [-1.35, 0.34, 8.8, 9.2, 9.5], "optB88-vdW": [-1.15, 0.42, 7.9, 8.5, 8.9], "RPBE": [-1.19, 0.47, 7.3, 8.0, 8.5], "bonds_at_the_saddle": "Si–H 1.67 Å", "log10_prefactor": 12.2}, {"step": "SiH2CH3* → SiHCH3* + H*", "times": "2", "rev-vdW-DF2": [-0.41, 0.22, 9.5, 9.8, 10.1], "r²SCAN+rVV10": [-0.54, 0.14, 10.4, 10.6, 10.8], "optB88-vdW": [-0.32, 0.35, 8.1, 8.7, 9.1], "RPBE": [-0.21, 0.46, 7.0, 7.8, 8.3], "bonds_at_the_saddle": "Si–H 2.00 Å", "log10_prefactor": 11.8}, {"step": "SiHCH3* → SiCH3* + H*", "times": "2", "rev-vdW-DF2": [-0.24, 0.51, 7.9, 8.8, 9.4], "r²SCAN+rVV10": [-0.3, 0.58, 7.2, 8.2, 8.9], "optB88-vdW": [-0.22, 0.56, 7.4, 8.4, 9.1], "RPBE": [-0.31, 0.53, 7.7, 8.6, 9.3], "bonds_at_the_saddle": "Si–H 2.03 Å", "log10_prefactor": 13.3}, {"step": "SiCH3* → CH3* + Si*", "times": "2", "rev-vdW-DF2": [-0.43, 1.08, 1.8, 3.8, 5.1], "r²SCAN+rVV10": [-0.38, 1.18, 0.7, 2.9, 4.4], "optB88-vdW": [-0.36, 1.18, 0.8, 2.9, 4.4], "RPBE": [-0.43, 1.13, 1.3, 3.4, 4.8], "bonds_at_the_saddle": "C–Si 2.09 Å", "log10_prefactor": 13.3}, {"step": "CH3* → CH2* + H*", "times": "2", "rev-vdW-DF2": [0.41, 1.54, -2.8, -0.2, 1.7], "r²SCAN+rVV10": [0.34, 1.56, -3.0, -0.4, 1.5], "optB88-vdW": [0.42, 1.62, -3.7, -0.9, 1.1], "RPBE": [0.57, 1.78, -5.4, -2.3, -0.1], "bonds_at_the_saddle": "C–H 1.68 Å", "log10_prefactor": 13.4}, {"step": "CH2* → CH* + H*", "rev-vdW-DF2": [-0.35, 0.73, 6.6, 7.7, 8.5], "r²SCAN+rVV10": [-0.39, 0.85, 5.3, 6.7, 7.6], "optB88-vdW": [-0.37, 0.77, 6.1, 7.3, 8.2], "RPBE": [-0.31, 0.82, 5.6, 7.0, 7.9], "bonds_at_the_saddle": "C–H 1.62 Å", "log10_prefactor": 14.1}, {"step": "CH2* + CH* → CH2CH*", "rev-vdW-DF2": [0.34, 1.14, 0.9, 3.0, 4.5], "r²SCAN+rVV10": [0.48, 1.27, -0.4, 1.9, 3.6], "optB88-vdW": [0.34, 1.21, 0.2, 2.4, 4.0], "RPBE": [0.26, 1.16, 0.7, 2.9, 4.4], "bonds_at_the_saddle": "C–C 1.82 Å", "log10_prefactor": 13.1}, {"step": "CH2CH* + H* → C2H4*", "rev-vdW-DF2": [-0.11, 1.06, 2.1, 4.0, 5.4], "r²SCAN+rVV10": [-0.11, 1.2, 0.7, 2.8, 4.4], "optB88-vdW": [-0.1, 1.12, 1.5, 3.5, 4.9], "RPBE": [-0.17, 1.16, 1.1, 3.2, 4.7], "bonds_at_the_saddle": "C–H 1.72 Å", "log10_prefactor": 13.4}, {"step": "C2H4* → C2H4(g)", "rev-vdW-DF2": [1.39, 1.39, 3.0, 5.4, 7.1], "r²SCAN+rVV10": [1.61, 1.61, 0.6, 3.5, 5.5], "optB88-vdW": [1.36, 1.36, 3.3, 5.7, 7.4], "RPBE": [0.78, 0.78, 9.5, 10.8, 11.7], "log10_prefactor": 17.7}, {"step": "2 H* → H2*", "times": "4", "rev-vdW-DF2": [1.08, 1.73, -4.5, -1.4, 0.8], "r²SCAN+rVV10": [1.31, 1.92, -6.5, -3.0, -0.6], "optB88-vdW": [1.08, 1.8, -5.2, -2.0, 0.3], "RPBE": [1.06, 1.8, -5.1, -1.9, 0.3], "bonds_at_the_saddle": "H–H 0.95 Å", "log10_prefactor": 13.8}, {"step": "H2* → H2(g)", "times": "4", "rev-vdW-DF2": [0.06, 0.06, 11.3, 11.2, 11.2], "r²SCAN+rVV10": [0.06, 0.06, 11.4, 11.3, 11.2], "optB88-vdW": [0.08, 0.08, 11.1, 11.1, 11.1], "RPBE": [-0.02, 0.0, 12.2, 12.0, 11.8], "log10_prefactor": 11.8}]}]}, "competing_reactions": {"fastest_steps_of_each_reactant_and_ligand": {"W(CO)6*": [{"step": "W(CO)6* → W(CO)6(g)", "rev-vdW-DF2": [0.75, 0.75, 10.9, 12.2, 13.0], "r²SCAN+rVV10": [0.94, 0.94, 8.9, 10.5, 11.6], "optB88-vdW": [0.85, 0.85, 9.8, 11.3, 12.3], "RPBE": [-0.83, 0.0, 13.0, 13.1, 13.1], "log10_prefactor": 18.7}, {"step": "W(CO)6* → W(CO)5* + CO*", "values": "as above"}], "SiH3CH3*": [{"step": "SiH3CH3* → SiH3CH3(g)", "rev-vdW-DF2": [0.31, 0.31, 11.8, 12.2, 12.4], "r²SCAN+rVV10": [0.32, 0.32, 11.7, 12.1, 12.4], "optB88-vdW": [0.38, 0.38, 11.1, 11.6, 11.9], "RPBE": [-0.15, 0.0, 13.0, 13.1, 13.1], "log10_prefactor": 14.9}, {"step": "SiH3CH3* → SiH2CH3* + H*", "values": "as above"}, {"step": "SiH3CH3* → SiH3* + CH3*", "rev-vdW-DF2": [-1.2, 1.21, -1.5, 0.7, 2.2], "r²SCAN+rVV10": [-1.36, 1.19, -1.2, 0.9, 2.4], "optB88-vdW": [-1.17, 1.32, -2.7, -0.3, 1.4], "RPBE": [-1.19, 1.45, -4.0, -1.4, 0.4], "bonds_at_the_saddle": "C–Si 2.21 Å", "log10_prefactor": 11.3}], "CO*": [{"step": "CO* → CO(g)", "values": "as above"}, {"step": "CO* → C* + O*", "rev-vdW-DF2": [-0.71, 0.88, 3.2, 4.7, 5.8], "r²SCAN+rVV10": [-0.95, 0.74, 4.6, 5.9, 6.8], "optB88-vdW": [-0.78, 0.86, 3.4, 4.9, 5.9], "RPBE": [-0.42, 1.13, 0.5, 2.5, 3.9], "bonds_at_the_saddle": "C–O 1.80 Å", "log10_prefactor": 12.4}]}, "the_precursor_alone": {"gases_given_off_less_taken_up_per_nm2": {"CO(g)": 170, "W(CO)6(g)": -28}, "left_on_each_nm2": {}, "one_of_its_routes": "W(CO)6(g) → W(s) + 6 CO(g)", "steps": [{"step": "W(CO)6(g) → W(CO)6*", "values": "as above"}, {"step": "W(CO)6* → W(CO)5* + CO*", "values": "as above"}, {"step": "W(CO)5* → W(CO)4* + CO*", "values": "as above"}, {"step": "W(CO)4* → W(CO)3* + CO*", "values": "as above"}, {"step": "W(CO)3* → W(CO)2* + CO*", "values": "as above"}, {"step": "W(CO)2* → W(CO)* + CO*", "values": "as above"}, {"step": "W(CO)* → W* + CO*", "values": "as above"}, {"step": "CO* → CO(g)", "times": "6", "values": "as above"}, {"step": "W* → W(s)", "values": "as above"}]}, "by_thermodynamics": {"W(CO)6": {"reaction": "8/3 WSi2(s) + W(CO)6(g) → 3 SiO2(s) + 7/3 SiC(s) + 11/3 WC(s)", "electronic energy, and free energy at 200, 300 and 400 °C with each gas at 1 bar, in eV": {"rev-vdW-DF2": [-17.52, -15.44, -15.01, -14.57], "r²SCAN+rVV10": [-19.29, -17.21, -16.78, -16.34], "optB88-vdW": [-18.5, -16.43, -16.0, -15.56], "RPBE": [-12.77, -10.7, -10.27, -9.83]}}, "SiH3CH3": {"reaction": "SiH3CH3(g) → SiC(s) + 3 H2(g)", "electronic energy, and free energy at 200, 300 and 400 °C with each gas at 1 bar, in eV": {"rev-vdW-DF2": [-0.01, -1.2, -1.38, -1.57], "r²SCAN+rVV10": [0.08, -1.11, -1.29, -1.48], "optB88-vdW": [0.03, -1.17, -1.35, -1.53], "RPBE": [0.6, -0.59, -0.77, -0.96]}}}, "decomposition_in_the_gas": {"method": "Single points in Gaussian bases in our DFT code, on PBE0-D3(BJ) structures, for the single steps that a search with the learned potential OrbMol-v2 found likeliest. Saddles have transition-state theory's rates, and bonds that break without one a ceiling, from rejoining at every collision. Surfaces, chains and routes of several steps aren't counted, and can be far faster. Against 5 measured rates of silanes' and aluminium alkyls' eliminations at high pressure, the rates were off by a mean factor of 18.1 in ωB97M-V, 19.8 in PBE0-D3(BJ) and 86.0 in r²SCAN-D4. So ωB97M-V missed our pass mark (tenfold, with differences under 50% off and 85% right in sign). No transition metal's rate was checked, nor the slowing at low pressure. These rates aren't in the simulation.", "W(CO)6": {"no_result": "It isn't given here."}, "SiH3CH3": {"fastest_at_400_°C": "SiH3CH3 → SiHCH3 + H2", "doubts": ["This molecule is one of the check's. At 915 °C and high pressure, ωB97M-V's rate for single molecules is 1.8 times too slow."], "log10 of the calculated channels' forward rate per second at 200, 300 and 400 °C": {"ωB97M-V": [-14.1, -9.2, -5.7], "PBE0-D3(BJ)": [-12.9, -8.2, -4.9], "r²SCAN-D4": [-12.6, -7.9, -4.7], "ωB97M(2)": [-15.1, -10.0, -6.4], "CCSD(T)": [-14.6, -9.5, -6.0]}}}}, "simulated_growth": {"about": "Simulated every 25 °C. Growth is the metal's atoms a nm² in the last cycle, and counts from 0.15. That deposit may then still be changing, by tenfold or more. What one reactant deposits otherwise is named at about that share, and etching is a net loss of the metal. Such rates assume an endless supply of gas. Self-limited growth needn't be saturated, since the cycle may clear the residues that stop a reactant by itself. A window is where growth is self-limited, the metal's share of the deposit is within 9 at.% of the film's, the precursor doesn't go on depositing with its residues, and no foreign solid is named. One is named only if it's favoured at the end of every dose (in unlimited growth, of the precursor's), among the elements and the incomplete set of compounds, nearly all binary, that were calculated. The face also has to hold over one atom a nm² of each of its foreign elements, even if only in whole ligands, so a solid may be favoured within a window too. Of several, the one that gains most for each of its atoms is named, though another may be more stable. All four functionals put every checked deposition from a halide, a carbonyl or RuO4 too far uphill, by about half of its enthalpy's mean size, so a lack of growth, or etching, may be false even where they agree.", "doubt": "Any metal from the precursor by itself grows at this compound face's rates, though it would soon cover the face, so such growth may be false. The precursor's carbon has no sink in the model's main runs, so any that stays shuts the face, and limits the growth by assumption. A lack of deposition by the precursor alone, or a window's upper end, is therefore no sign that it's stable. Near or below the simulated amounts of CHC* and Si*, DFT's layers rebuild the face or react, so their saturation is unsure, and a real face may go on reacting.", "rev-vdW-DF2": {"outcomes": {"50 °C": "no growth of WSi2, with solid C favoured", "75 to 150 °C": "no growth of WSi2, with solid SiC favoured", "175 to 225 °C": "no growth of WSi2, with solid C favoured", "250 to 350 °C": "no growth of WSi2, with solid SiC favoured", "375 °C": "no growth of WSi2, with solid SiC favoured; the precursor by itself deposits more if its residues can form WC", "400 °C": "no growth of WSi2, with solid SiC favoured", "425 °C": "unlimited growth, with solid SiC favoured", "450 to 600 °C": "unlimited growth, with solid C favoured", "625 to 650 °C": "unlimited growth"}, "W in a cycle": [0, 0, 0, 0, 0.0087, 0.037, 0.093], "Si in a cycle": [0, 0, 0, 0.0067, 0.017, 0.074, 0.19], "W from the precursor alone, with no sink for its carbon": [0, 0, 0, 0.18, 2.6, 7.4, 15], "W from the precursor alone, if its residues can form solids, and its carbon graphite, with no barrier": [0, 0, 0, 0.18, 2.6, 7.8, 11], "still_changing_in_the_last_cycle": "250 °C", "C left in broken ligands by its first dose": [0, 0, 0, 0, 0, 0, 0.0083], "at_400_°C_where_the_cycles_give_no_growth": {"left_on_each_nm2": {"Si*": 15, "CH*": 1.4, "CHC*": 0.89, "H*": 0.19}, "most_limiting_step": "W(CO)6* → W(CO)5* + CO*, in the dose and purge of W(CO)6. Its barrier on the bare face is 0.28 eV. Made ten times faster both ways, it raises the growth a few cycles later from 0.093 to 0.93, the most of 18 tried that pile up no residue."}}, "r²SCAN+rVV10": {"outcomes": {"50 to 75 °C": "no growth of WSi2, with solid C favoured", "100 to 350 °C": "no growth of WSi2, with solid SiC favoured", "375 °C": "unlimited growth, with solid SiC favoured", "400 °C": "unlimited growth, with solid SiC favoured; the precursor by itself deposits more if its residues can form WC", "425 to 500 °C": "unlimited growth, with solid SiC favoured", "525 to 650 °C": "unlimited growth, with solid C favoured"}, "°C": [100, 150, 200, 250, 300, 350, 400], "W in a cycle": [0, 0, 0, 0.011, 0.018, 0.11, 0.66], "Si in a cycle": [0, 0, 0, 0.021, 0.037, 0.22, 1.3], "W from the precursor alone, with no sink for its carbon": [0, 0, 0, 0.0098, 0.39, 4.3, 11], "the same if its residues can form solids": [0, 0, 0, 0.0098, 0.39, 4.5, 16], "W from the precursor alone, if its residues can form solids, and its carbon graphite, with no barrier": [0, 0, 0, 0.0098, 0.39, 4.5, 16], "still_changing_in_the_last_cycle": "250 to 300 °C", "C left in broken ligands by its first dose": [0, 0, 0, 0, 0, 0, 0.011], "at_350_°C_where_the_cycles_give_no_growth": {"left_on_each_nm2": {"Si*": 15, "CH*": 2.9, "H*": 1.9, "CH3*": 0.72}, "most_limiting_step": "W(CO)6* → W(CO)5* + CO*, in the dose and purge of W(CO)6. Its barrier on the bare face is 0.18 eV. Made ten times faster both ways, it raises the growth a few cycles later from 0.11 to 0.32, the most of 15 tried that pile up no residue."}}, "optB88-vdW": {"outcomes": {"50 to 75 °C": "no growth of WSi2, with solid C favoured", "100 to 350 °C": "no growth of WSi2, with solid SiC favoured", "375 °C": "no growth of WSi2, with solid SiC favoured; the precursor by itself deposits more if its residues can form WC", "400 °C": "unlimited growth, with solid SiC favoured; the precursor by itself deposits more if its residues can form WC", "425 to 500 °C": "unlimited growth, with solid SiC favoured", "525 to 550 °C": "unlimited growth, with solid C favoured", "575 to 650 °C": "unlimited growth"}, "°C": [100, 150, 200, 250, 300, 350, 400], "W in a cycle": [0, 0, 0, 0.0054, 0.014, 0.086, 0.2], "Si in a cycle": [0, 0, 0, 0.011, 0.028, 0.17, 0.4], "W from the precursor alone, with no sink for its carbon": [0, 0, 0, 0.26, 3.2, 9.2, 7.7], "the same if its residues can form solids": [0, 0, 0, 0.26, 3.2, 9.7, 12], "W from the precursor alone, if its residues can form solids, and its carbon graphite, with no barrier": [0, 0, 0, 0.26, 3.2, 9.7, 12], "still_changing_in_the_last_cycle": "250 °C", "C left in broken ligands by its first dose": [0, 0, 0, 0, 0, 0, 0.008], "at_375_°C_where_the_cycles_give_no_growth": {"left_on_each_nm2": {"Si*": 15, "CH*": 2.4, "H*": 0.67, "CHC*": 0.4}, "most_limiting_step": "W(CO)6* → W(CO)5* + CO*, in the dose and purge of W(CO)6. Its barrier on the bare face is 0.37 eV. Made ten times faster both ways, it raises the growth a few cycles later from 0.14 to 1.3, the most of 17 tried that pile up no residue."}}, "RPBE": {"outcomes": {"50 to 225 °C": "no growth of WSi2", "250 °C": "no growth of WSi2, with solid SiC favoured", "275 to 300 °C": "no growth of WSi2, with solid C favoured", "325 to 650 °C": "no growth of WSi2"}, "°C": [100, 150, 200, 250, 300, 350, 400], "W in a cycle": [0, 0, 0, 0, 0, 0, 0], "Si in a cycle": [0, 0, 0, 0, 0, 0, 0], "W from the precursor alone, with no sink for its carbon": [0, 0, 0, 0, 0, 0, 0], "W from the precursor alone, if its residues can form solids, and its carbon graphite, with no barrier": [0, 0, 0, 0, 0, 0, 0], "C left in broken ligands by its first dose": [0, 0, 0, 0, 0, 0, 0], "at_400_°C_where_the_cycles_give_no_growth": {"left_on_each_nm2": {"Si*": 8.2, "H*": 0.17, "CH*": 0.067}}}, "rev-vdW-DF2, if every adsorbate crowds every other": {"50 to 175 °C": "no growth of WSi2, with solid C favoured", "200 to 225 °C": "no growth of WSi2, with solid WC favoured", "250 °C": "no growth of WSi2, with solid C favoured", "275 to 300 °C": "no growth of WSi2, with solid SiC favoured", "325 to 350 °C": "no growth of WSi2", "375 °C": "no growth of WSi2; the precursor by itself deposits more if its residues can form WC", "400 to 650 °C": "no growth of WSi2"}}, "one_simulated_cycle": {"about": "Only the largest amounts are given.", "doses": [{"dose": "W(CO)6", "gases_given_off_less_taken_up": {"CO(g)": 0.56, "W(CO)6(g)": -0.093, "H2(g)": 0.067, "C2H2(g)": 0.016}, "left_after_its_purge": {"Si*": 15, "CH*": 1.3, "CHC*": 0.96, "H*": 0.13}, "change_in_solids": {"WSi2(s)": 0.093}}, {"dose": "SiH3CH3", "gases_given_off_less_taken_up": {"H2(g)": 0.4, "SiH3CH3(g)": -0.19, "C2H2(g)": 0.076}, "left_after_its_purge": {"Si*": 15, "CH*": 1.4, "CHC*": 0.89, "H*": 0.19}, "change_in_solids": {}}]}, "simulated_window_up_to_400_°C": {"rev-vdW-DF2": "none", "r²SCAN+rVV10": "none", "optB88-vdW": "none", "RPBE": "none", "agreement": "No functional has one.", "rev-vdW-DF2, if every adsorbate crowds every other": "none"}}